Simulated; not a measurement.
{"formula": "VMnNi14", "space_group": "P4/mmm", "property": "relaxed structure and formation energy", "method": {"name": "r²SCAN", "program": "dft", "known_error": "On magnetic metals in our tests, it missed measured formation enthalpies by 0.08 eV per atom and volumes by 2% on average. Its competing phases and elements may have used any of our builds. Put on one zero, their energies agreed within 0.13 meV per atom in nine of ten, but about one magnetic run in fifty ended in another state."}, "notes": ["A learned potential took the relaxation's first steps, and DFT finished it. No distortion of lower symmetry was looked for, except any that an order of spins or orbitals brings, so the crystal may be unstable against one.", "The hull is built from a list of measured and predicted phases of these elements, in the same method. Most of those were relaxed by a learned potential and then loosely by DFT, which in a few left the potential's cell as it was.", "In our tests the cohesive energies of 22 transition metals missed by 0.4 eV per atom on average, and a compound carries its elements' errors in proportion.", "The states at the Fermi level are averaged over about 0.1 eV.", "A label such as Ni1 counts that element's sites, in the structure's order.", "The formation energy is relative to bcc V, antiferromagnetic δ-Mn (lower in r²SCAN than its usual form) and ferromagnetic fcc Ni.", "Our list of phases has no other structure of this formula, so none was compared.", "r²SCAN can give a metal moments that are too large, or that the real one lacks, and can choose the wrong order."], "structure": {"cell": {"a": 4.962, "c": 7.015}, "sites": [["V", "1a", 0, 0, 0], ["Mn", "1c", 0.5, 0.5, 0], ["Ni", "1b", 0, 0, 0.5], ["Ni", "1d", 0.5, 0.5, 0.5], ["Ni", "2e", 0, 0.5, 0.5], ["Ni", "2f", 0, 0.5, 0], ["Ni", "8r", 0.2484, 0.2484, 0.2532]], "relaxed_in": "r²SCAN", "before_relaxation": {"source": "a calculated one from the Alexandria database", "space_group": "P4/mmm", "cell": {"a": 5.018, "c": 7.039}, "sites": [["V", "1a", 0, 0, 0], ["Mn", "1c", 0.5, 0.5, 0], ["Ni", "1b", 0, 0, 0.5], ["Ni", "1d", 0.5, 0.5, 0.5], ["Ni", "2e", 0, 0.5, 0.5], ["Ni", "2f", 0, 0.5, 0], ["Ni", "8r", 0.2488, 0.2488, 0.2508]]}}, "values": {"formation_energy_eV_per_atom": -0.075, "energy_above_hull_meV_per_atom": 32, "cohesive_energy_eV_per_atom": 4.64, "band_gap_eV": 0.0, "states_at_fermi_level_per_eV_per_atom": 1.21, "unenhanced_sommerfeld_coefficient_mJ_per_K2_per_mol_of_atoms": 2.84, "density_g_per_cm3": 8.92, "volume_Å3_per_atom": 10.8, "magnetic_order": "ferrimagnetic", "kind_of_order_is_decided_in_this_method": true, "net_moment_μB_per_formula_unit": 10.8, "dimensions_of_bonding": 3, "is_polar": false, "nearest_neighbours_Å": {"Ni–Ni": 2.46, "Mn–Ni": 2.48, "V–Ni": 2.48}, "neighbours": {"V": "12 Ni (4 at 2.48 and 8 at 2.49 Å) [cuboctahedron]", "Mn": "12 Ni (4 at 2.48 and 8 at 2.50 Å) [cuboctahedron]", "Ni1, Ni2 and Ni3": "12 Ni at 2.46 to 2.48 Å [cuboctahedron]", "Ni4": "2 V at 2.48 Å, 2 Mn at 2.48 Å and 8 Ni at 2.50 Å [cuboctahedron]", "Ni5": "10 Ni (3 at 2.46, 3 at 2.47 and 4 at 2.50 Å), 1 V at 2.49 Å and 1 Mn at 2.50 Å [cuboctahedron]"}, "shortest_distances_of_other_pairs_Å": {"V–Mn": 3.51}, "lowest_mixture_of_other_formulas": [{"formula": "Ni", "share_of_atoms": 0.5}, {"formula": "MnNi3", "space_group": "Pm-3m", "share_of_atoms": 0.25, "formation_energy_eV_per_atom": -0.203, "structure_is_from": "the Materials Project"}, {"formula": "VNi3", "space_group": "I4/mmm", "share_of_atoms": 0.25, "formation_energy_eV_per_atom": -0.223, "structure_is_from": "the Materials Project"}], "energy_above_that_mixture_meV_per_atom": 32}, "notes_on_the_results": {"notes": ["The relaxed crystal is itself among the listed phases, one from Alexandria."]}, "run_times": {"relaxation_and_ground_state": ["The learned potential PET-OMat, first guess at the structure, which DFT may not use (16 atoms): 11 s on 4 vCPUs (AMD EPYC).", "r²SCAN single point (16 atoms, 64 k-points, spin-polarised): 2.6 min on 4 vCPUs (Intel Xeon).", "r²SCAN single point, 7 runs (spin-polarised): from 65 s (32 atoms, 128 k-points, light settings) to 4.5 min (64 atoms, 64 k-points, light settings) on 16 vCPUs (Intel Xeon), summing to 15 min.", "r²SCAN relaxation (16 atoms, 216 k-points, spin-polarised, 4 steps): 17 s on 16 vCPUs (Intel Xeon).", "r²SCAN single point, 2 runs (16 atoms, 256 k-points, spin-polarised, light settings): 34 to 51 s each on 4 vCPUs (Intel Xeon).", "r²SCAN single point (16 atoms, 1,210 k-points, spin-polarised): 21 s on 16 vCPUs (AMD EPYC).", "r²SCAN relaxation (32 atoms, 128 k-points, spin-polarised, 6 steps): 8.1 min on 16 vCPUs (Intel Xeon).", "r²SCAN single point with band energies (16 atoms, 1,210 k-points, bands at 144 k-points, spin-polarised): 71 s on 16 vCPUs (Intel Xeon).", "Together these used 6.8 vCPU-hours."]}}